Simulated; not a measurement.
{"formula": "GdAg", "space_group": "Pm-3m", "property": "magnetic moments under pressure", "method": {"name": "r²SCAN, from cells of slightly less and more volume with the shape and atoms relaxed, at 0 K", "program": "dft", "known_error": "In our tests of r²SCAN on three strongly magnetic metals, the net moment's fall with pressure was within 12% of the measured one in two of them, but three times too small in YFe₂, and in 29 crystals whose d ln m/d ln V was 1 or more, another meta-GGA found no magnetic order in half, and typically differed by a factor of two in the rest."}, "notes": ["The remaining notes are on the crystal's structure and ground state.", "r²SCAN can choose the wrong magnetic order in a metal."], "caution": "The crystal's structure or ground state is in some doubt; see the notes after the results.", "values": {"log_moment_slope_with_log_volume": 0.05, "hydrostatic_bulk_modulus_GPa": 67.7}, "structure": {"cell": {"a": 3.658}, "sites": [["Gd", "1a", 0, 0, 0], ["Ag", "1b", 0.5, 0.5, 0.5]], "relaxed_in": "r²SCAN", "starting_structure": "a measured one from the Crystallography Open Database"}, "ground_state": {"method": "r²SCAN", "program": "dft", "energy_above_hull_meV_per_atom": 0, "magnetic_order": "antiferromagnetic"}, "notes_on_the_results": {"notes": ["With 2% less and more volume (steps of 0.02 in ln V), and the shape and atoms relaxed, in the same magnetic order, the pressure changes by +1.41 and −1.30 GPa, which is a bulk modulus of 67.7 GPa.", "The integral of the spin density's size, which is 3.82 μB per atom, changes by −0.10% when squeezed and by +0.10% when stretched, so d ln m/d ln V is 0.05.", "The remaining notes are on the crystal's structure and ground state.", "In its magnetic order, a distortion strains the crystal by up to 1.1%, which is averaged out in the structure that is given."]}, "run_times": {"this_property": ["r²SCAN relaxation in a fixed cell, 5 runs (4 atoms, 2,106 k-points, spin-polarised, 1 step): 12 to 22 s each on 16 vCPUs (AMD EPYC), summing to 86 s."]}}